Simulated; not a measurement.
{"formula": "Li2ZnSiSe4", "space_group": "Pc", "property": "refractive index and optical absorption", "method": {"name": "r²SCAN by independent particles, moved to HSE06's gap, without excitons, local fields, phonons or spin–orbit coupling", "program": "dft", "known_error": "In our tests on 54 crystals with direct gaps over 1.2 eV, it missed the refractive index measured below the gap by 3% on average, while Abbe numbers were about a quarter too high, and absorption near the edge was often only half the measured."}, "notes": ["The onsets share the error of HSE06's gap. In our tests on 150 semiconductors to which it gave 1 to 4 eV, HSE06 missed the measured gap by 0.3 eV on average, and was up to about 1 eV too narrow in ionic ones.", "Coordinates of k are in the reciprocal axes of the conventional cell.", "The remaining notes are on the crystal's structure and ground state.", "The gap in r²SCAN is typically 20 to 30% too narrow, by our tests."], "caution": "Some of these results are doubtful; see the notes after them.", "values": {"refractive_index_at_long_wavelengths": 2.26, "electronic_permittivity": 5.09, "refractive_index_at_589_nm": 2.36, "refractive_index_at_589_nm_by_polarisation": {"perpendicular to the ab plane": 2.34, "along b": 2.37, "along a": 2.37}, "birefringence_at_long_wavelengths": 0.021, "birefringence_at_589_nm": 0.027, "abbe_number": 17, "onset_of_direct_absorption_at_1_per_μm_eV": 3.89, "onset_above_band_gap_eV": 0.13, "onset_of_direct_absorption_at_10_per_μm_eV": 4.2, "direct_absorption_at_589_nm_per_μm": 0, "efficiency_of_an_ideal_solar_cell_0.5_μm_thick_by_direct_absorption_percent": 0.1}, "structure": {"cell": {"a": 6.529, "b": 6.807, "c": 10.469, "beta": 128.3}, "sites": [["Li", "2a", 0, 0.1537, 0], ["Li", "2a", 0.2503, 0.326, 0.7577], ["Zn", "2a", 0.7403, 0.3181, 0.2487], ["Si", "2a", 0.4948, 0.1793, 0.5019], ["Se", "2a", 0.1425, 0.1924, 0.4992], ["Se", "2a", 0.3846, 0.3209, 0.27], ["Se", "2a", 0.6137, 0.1377, 0.0071], ["Se", "2a", 0.8354, 0.3356, 0.7304]], "relaxed_in": "r²SCAN", "starting_structure": "a guess, made by putting other elements into a known structure and scaling its cell"}, "ground_state": {"method": "r²SCAN", "program": "dft", "energy_above_hull_meV_per_atom": 0, "magnetic_order": "none"}, "notes_on_the_results": {"notes": ["Every transition is moved up by 0.53 eV, which makes the least direct gap 3.78 eV, as in HSE06. The band gap in HSE06 is 3.76 eV, and without phonons nothing is absorbed between the two.", "The transition across r²SCAN's least direct gap, at the zone-boundary point k = (0, 0.5, 0), is forbidden or nearly so: its Kane energy 2|p|²/m is under 0.01 eV. The first transition at that point whose mean Kane energy is 1 eV or more lies 1.08 eV higher.", "Some polarisation reaches 1 per μm at 3.83 eV, and at 3.97 eV all of them do, a spread of 0.13 eV. The first polarisation lies along b and the last nearly perpendicular to the ab plane, 90° apart.", "Up to 11 eV, the mean ε₂, smoothed by 0.1 eV, has peaks of 7.9 at 6.3 eV and 7.7 at 7.5 eV.", "Spin–orbit coupling, which is left out, narrows the band gap by 0.10 eV, and may move the onsets by as much."]}, "run_times": {"this_property": ["HSE06 single point with band energies (16 atoms, 3×3×3 k-mesh, bands at 9 k-points): 28 s on 16 vCPUs (AMD EPYC).", "r²SCAN single point with independent-particle optics (16 atoms, 48 k-points, 24-point k-mesh for the optics, 154 bands, k·p interpolation between the k-points): 52 s on 4 vCPUs (AMD EPYC).", "r²SCAN single point with independent-particle optics (16 atoms, 48 k-points, 1 k-point for the optics, 31 empty bands): 24 s on 4 vCPUs (AMD EPYC).", "Together these used 13 vCPU-minutes."]}}